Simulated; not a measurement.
{"title": "Bi dissolved in Ag", "series": ["Bi in elemental metals, on the host's site", "Guests in Ag, on the host's site"], "method": "Plane-wave PAW DFT in our DFT code, in a neutral periodic cell of the ideal crystal, of fixed size, at 0 K, with no zero-point energy or spin–orbit coupling. The learned potential PET-MAD-S 1.6 proposed starting structures, and gives none of the values. r²SCAN relaxed them with quicker settings: a 2×2×2 k-mesh, a smearing of 0.2 eV, coarser grids, larger cores for a host's late metals, and plane waves that fade out around 390 eV. r²SCAN's energies are single points at those structures, on a 6×6×6 mesh (interpolated from a coarser one) with that cutoff at 450 eV and a search for lower electronic and magnetic states, and are extrapolated from a smearing of 0.1 eV to none. PBEsol, RPBE and optB86b-vdW gave single points on the coarse mesh, with spin only where r²SCAN has moments and with those structures stretched to each one's own lattice, and take r²SCAN's correction for the mesh.", "definitions": "A solution energy is that of putting one guest atom in the crystal, and is positive where that costs energy. The guest comes from rhombohedral Bi. A removed host atom joins the host. A relaxation volume is by how much the defect would swell a free crystal, from the cell's pressure. The strain energy is roughly what that swelling would take off the solution energy, and hasn't been taken off. A route's highest saddle includes the making of any vacancy, and so is its activation energy in equilibrium, along its easiest direction. Routes and sites that aren't listed aren't compared, and may be lower.", "known_errors": "These solution energies haven't been checked against measurements. In metals, solutes' activation energies by vacancies were on average 6% off the measured ones, and their differences 74%. That misses our mark for the differences. In tests, a final mesh 1.6 times as dense moved 9 solution energies by 0.03 eV on average (0.9% of their size, and 0.06 eV at most). Cells of twice the size moved 15 solution energies by 0.05 eV on average (1.4% of their size, and 0.19 eV at most). VASP in our DFT code's place moved 9 solution energies by 0.01 eV on average (0.3% of their size, and 0.03 eV at most).", "host": {"name": "Ag", "structure": "face-centred cubic", "space_group": "Fm-3m (225)", "r²SCAN lattice constants, Å": [4.105, 4.105, 4.105], "r²SCAN bulk modulus, GPa": 104, "supercell": "108 sites, at least 12.31 Å from their images"}, "sites": {"on the Ag site": {"solution energy, eV": {"r²SCAN": 0.54, "PBEsol": 0.03, "RPBE": 0.48, "optB86b-vdW": 0.33}, "agreement": "r²SCAN, PBEsol, RPBE and optB86b-vdW put it from 0.03 to 0.54 eV, a spread of 94% of r²SCAN's value.", "in r²SCAN": {"guest's nearest atoms' distances, Å": {"Ag": [2.99, 2.99, 3.0, 3.0, 3.0, 3.0, 3.0, 3.0, 3.0, 3.0, 3.0, 3.0]}, "guest's Bader charge, e": 0.19, "guest's Bader volume, Å³": 22.6, "guest's moment, μB": 0.0, "relaxation volume, Å³": 12.4, "those distances in the perfect crystal, Å": {"Ag": [2.9, 2.9, 2.9, 2.9, 2.9, 2.9, 2.9, 2.9, 2.9, 2.9, 2.9, 2.9]}, "guest's distance from the site, Å": 0.0, "largest move of a host atom, Å": 0.1, "strain energy of the fixed cell, eV": 0.03, "atoms around the guest (x y z from it, Å)": "Ag 0.00 2.12 2.12; Ag 0.00 2.12 -2.12; Ag 2.12 -2.12 0.00; Ag -2.12 0.00 2.12; Ag 0.00 -2.12 -2.12; Ag 0.00 -2.12 2.12; Ag -2.12 -2.12 0.00; Ag 2.12 0.00 2.12; Ag -2.12 0.00 -2.12; Ag 2.12 0.00 -2.12; Ag 2.12 2.12 0.00; Ag -2.12 2.12 0.00"}}}, "compared": {"each route's highest saddle over the guest on its lowest site, eV": {"by vacancies": {"r²SCAN": 1.23, "PBEsol": 1.54, "RPBE": 0.98, "optB86b-vdW": 1.39}}}, "run_times": ["r²SCAN relaxation of the perfect supercell, in our DFT code (108 atoms): 87 s on 16 vCPUs (AMD EPYC).", "r²SCAN single points at the full cutoff, on the fine mesh with a search for lower electronic states, and on the coarse mesh, in our DFT code, 2 runs (108 atoms): 41 to 44 s each on one H100.", "single points in PBEsol, RPBE, optB86b-vdW, in our DFT code, 2 runs (108 atoms): 10 to 12 s each on one H100.", "relaxations of a reference crystal or molecule in each functional, in our DFT code, 4 runs (1 to 6 atoms): 12 to 60 s each on 8 vCPUs (AMD EPYC, Intel Xeon).", "a search for single sites' forms with the learned potential PET-MAD-S 1.6, which only proposes structures (108 atoms): 94 s on 4 vCPUs (AMD EPYC).", "r²SCAN relaxations of one site, in our DFT code (108 atoms): 104 s on 8 vCPUs (AMD EPYC 9755)."]}